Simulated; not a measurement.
{"material": "amorphous SiO₂/largely crystalline HfO₂ with an oxide layer of 50% Ag and 50% Ba", "family": "dipole layers between amorphous silica and largely crystalline hafnia", "design": {"dopant": "Ag", "codopant": "Ba", "share": 50}, "added_cations_1e14_per_cm2": {"Ag": 3.63, "Ba": 3.63}, "method": "Learned potentials made this structure. NEP89 quenched the two films, and PET-MAD relaxed them, and then, with every mass set to 25 u, melted the middle of the stack at 5000 K, held it at 3200 K for 4.5 ps, cooled it to 1400 K in 9 ps and then to 100 K, and relaxed it. r²SCAN at 500 eV (PAW, Γ point, dipole correction) then relaxed it for up to 12 steps, towards 0.12 eV/Å. Atoms tagged 0 stayed where the potentials put them, and those tagged 2 moved as one body. The undoped stacks' and crystalline oxides' values were calculated beforehand in the DFT code, with the same PAW files. A threshold shift is the vacuum step of a blank, which is the same stack with a layer of HfO₂, less this stack's.", "check_against_measurements": "This method missed its check: for six elements, differences between mean shifts were 0.32 V off, where 0.25 was allowed and predicting no change gives 0.44. That supports a large change's direction, and not its size. The other quantities are unchecked. No measured shift was compared for Ag. No measured shift was compared for Ba.", "limits": "There is no silicon channel, gate metal or fixed charge, and the layer was put at the interface by hand. The potentials have no explicit long-range electrostatics. PET-MAD's energies favour large dipoles more than r²SCAN's do, so it probably exaggerates differences between layers. The slab's free faces can set its gap. The melt's height is fixed by an assumed volume for each oxide, which the added thickness mostly repeats.", "note": "This is one small glass. Its step scatters from glass to glass by 0.6 to 1.2 V, depending on the layer, so only the mean of many is a prediction. A state's shares are as the DFT code divides it among the atoms, and another division would give other shares.", "zero_of_the_shifts": "The blank only adds HfO₂ to HfO₂, which should shift nothing, yet its vacuum step lies 0.26 ± 0.05 V from that of the stack with no layer, for an unknown cause. So the zero of these shifts is unsure by about that much, and those from the blank were mostly more negative than the measured ones.", "threshold_shift_of_all_cells_V": {"mean": -1.157, "standard_error": 0.089, "cells": 121, "mean_from_the_stack_with_no_layer": -0.899}, "r2SCAN": {"vacuum_step_hafnia_less_silica_eV": -1.371, "slab_gap_eV": 2.67, "highest_filled_state_shares": {"O": 0.39, "Si": 0.0, "Hf": 0.02, "Ag": 0.57, "Ba": 0.01}, "lowest_empty_state_shares": {"O": 0.38, "Si": 0.03, "Hf": 0.03, "Ag": 0.52, "Ba": 0.05}, "threshold_shift_V": -0.149, "largest_force_left_eV_per_angstrom": 0.071, "dopants": {"Ag": {"effective_coordination_number": 2.18, "oxygen_bond_angstrom": 2.202, "share_of_its_oxygens_on_Si": 0.56, "share_of_its_oxygens_on_Hf": 0.44}, "Ba": {"effective_coordination_number": 5.84, "oxygen_bond_angstrom": 2.729, "share_of_its_oxygens_on_Si": 0.4, "share_of_its_oxygens_on_Hf": 0.65}}, "Si_O_Si_bridges": 43, "oxygens_on_one_Si": 10, "O_O_bonds": 0}, "structure_from_the_learned_potentials": {"cell_angstrom": [10.5, 10.5, 29.0], "elements": "O Si O Si O O O Si O O Si Si O O Si Si O Si O Si O O O O O O Si O O Si Si O Si O O O O O O O O O Si O Si Si Si Si O O O O O O O O Si Si O O O O Si Si O O Si O O O O Si O O Hf O Hf O O O O O O O Hf Hf O Hf O O O O O O O O O O O Hf O Hf O O O Hf Hf O Hf O Hf O O O O Hf O O O O O Hf Hf Hf O Hf O Hf O O O O O Hf Hf O Hf Hf Hf O Hf O Hf O Ag Ag Ba O O O Ag Ba O Ba O Ba O Ag", "tags": "10011010111001110001011000111001110010000001100101111000100010110011111012112111111111122212211122222221211122212221212122211111222121122221112211111111111111", "positions_angstrom": [[6.304, 1.604, 12.087], [8.084, 5.656, 6.536], [2.458, 1.23, 7.733], [10.113, 6.104, 16.422], [4.145, 6.051, 9.822], [4.621, 7.228, 5.441], [2.362, 3.076, 9.85], [8.967, 0.831, 7.121], [4.379, 7.114, 12.174], [5.674, 8.225, 10.213], [2.724, 3.483, 11.396], [7.81, 8.662, 6.738], [7.625, 8.585, 8.371], [8.476, 6.869, 10.612], [3.305, 6.44, 11.142], [6.621, 9.257, 9.446], [8.011, 5.58, 8.165], [2.859, 3.557, 5.703], [8.404, 7.239, 6.209], [8.859, 8.199, 14.575], [5.014, 1.647, 7.179], [7.058, 8.23, 12.22], [9.04, 3.965, 12.887], [6.356, 9.006, 6.106], [0.539, 3.223, 7.901], [4.599, 8.04, 7.905], [5.792, 2.794, 11.093], [9.272, 4.477, 10.231], [6.884, 3.987, 11.273], [5.016, 5.669, 5.855], [3.93, 6.607, 8.331], [7.355, 10.334, 10.423], [1.256, 7.403, 9.165], [2.65, 5.094, 11.745], [9.648, 1.973, 6.172], [4.716, 5.544, 7.433], [1.006, 0.452, 10.64], [10.43, 6.488, 8.889], [6.643, 5.344, 5.771], [5.637, 10.237, 8.694], [2.336, 6.854, 8.089], [2.965, 3.714, 7.315], [6.07, 1.26, 8.326], [8.688, 2.045, 11.114], [5.466, 8.352, 11.825], [10.417, 3.417, 6.382], [4.815, 8.59, 6.375], [8.615, 8.148, 11.625], [9.85, 0.458, 8.415], [9.543, 9.203, 10.717], [8.31, 0.15, 12.932], [1.854, 2.874, 12.6], [2.004, 7.312, 10.65], [3.967, 4.629, 5.108], [7.546, 1.38, 7.679], [0.984, 8.976, 8.98], [7.698, 0.831, 11.658], [3.644, 0.997, 6.59], [3.87, 9.921, 6.16], [9.304, 4.615, 6.152], [4.323, 3.169, 11.62], [1.226, 3.705, 5.4], [9.018, 5.881, 9.44], [8.496, 3.66, 11.384], [8.76, 9.914, 6.333], [3.258, 1.998, 5.344], [0.04, 10.099, 9.68], [4.783, 9.684, 12.367], [5.835, 2.276, 9.566], [9.214, 6.683, 15.208], [1.051, 5.64, 15.883], [2.073, 2.758, 8.267], [6.655, 4.21, 14.845], [3.267, 9.054, 22.07], [5.11, 3.724, 18.373], [9.283, 4.635, 16.687], [1.515, 7.939, 22.355], [6.776, 2.48, 18.199], [10.305, 10.095, 18.287], [1.071, 1.134, 15.809], [8.78, 2.018, 15.29], [4.961, 7.731, 20.238], [5.295, 10.465, 19.504], [3.658, 2.29, 18.197], [9.764, 0.594, 16.446], [8.488, 3.888, 14.808], [4.644, 9.476, 16.401], [10.265, 0.026, 23.458], [8.514, 4.124, 23.884], [5.013, 4.123, 23.892], [4.779, 5.19, 19.733], [8.517, 1.318, 23.833], [1.517, 9.378, 23.882], [2.886, 9.968, 18.843], [4.305, 4.416, 16.728], [1.472, 1.909, 20.07], [10.264, 9.054, 22.069], [8.514, 9.376, 23.884], [5.014, 6.567, 23.834], [3.266, 5.274, 23.46], [10.262, 1.277, 21.873], [3.267, 0.023, 23.461], [1.512, 6.568, 23.827], [6.848, 5.084, 18.262], [1.511, 1.319, 23.83], [8.441, 3.714, 18.429], [10.437, 6.439, 19.74], [8.546, 2.426, 20.203], [6.765, 0.024, 23.46], [3.267, 3.804, 22.069], [8.513, 2.688, 22.358], [6.645, 7.956, 18.234], [6.761, 3.805, 22.071], [3.267, 1.277, 21.878], [5.015, 9.375, 23.887], [6.776, 1.19, 19.794], [6.76, 6.528, 21.878], [1.51, 7.678, 20.278], [6.762, 9.056, 22.068], [9.832, 2.184, 18.002], [10.264, 6.526, 21.874], [8.514, 7.939, 22.358], [6.763, 5.273, 23.462], [3.133, 6.44, 19.71], [5.109, 2.45, 20.283], [10.138, 1.077, 19.698], [8.501, 7.582, 20.124], [4.531, 8.979, 18.29], [1.518, 4.126, 23.884], [3.266, 6.527, 21.876], [5.018, 1.318, 23.836], [7.307, 8.332, 14.899], [8.516, 6.565, 23.828], [3.393, 1.117, 19.737], [6.577, 6.544, 19.704], [10.266, 3.802, 22.069], [5.015, 7.937, 22.359], [1.516, 2.688, 22.357], [10.266, 5.274, 23.457], [1.525, 5.29, 19.245], [8.516, 8.976, 18.423], [9.745, 9.411, 15.236], [5.014, 2.687, 22.361], [6.763, 1.279, 21.876], [1.442, 4.47, 14.064], [2.992, 10.248, 11.271], [1.677, 3.443, 17.224], [8.338, 10.341, 19.91], [9.111, 4.968, 19.719], [3.665, 7.2, 17.987], [4.434, 3.649, 14.664], [5.61, 6.64, 15.912], [9.934, 7.065, 17.763], [0.297, 0.771, 13.101], [9.415, 7.98, 13.026], [6.34, 0.15, 14.75], [7.903, 10.328, 17.158], [2.828, 0.054, 16.13]]}, "structure_after_r2SCAN": {"cell_angstrom": [10.5, 10.5, 29.0], "elements": "O Si O Si O O O Si O O Si Si O O Si Si O Si O Si O O O O O O Si O O Si Si O Si O O O O O O O O O Si O Si Si Si Si O O O O O O O O Si Si O O O O Si Si O O Si O O O O Si O O Hf O Hf O O O O O O O Hf Hf O Hf O O O O O O O O O O O Hf O Hf O O O Hf Hf O Hf O Hf O O O O Hf O O O O O Hf Hf Hf O Hf O Hf O O O O O Hf Hf O Hf Hf Hf O Hf O Hf O Ag Ag Ba O O O Ag Ba O Ba O Ba O Ag", "tags": "10011010111001110001011000111001110010000001100101111000100010110011111012112111111111122212211122222221211122212221212122211111222121122221112211111111111111", "positions_angstrom": [[6.339, 1.56, 12.074], [8.084, 5.656, 6.536], [2.458, 1.23, 7.733], [10.244, 5.711, 16.262], [4.129, 6.02, 9.811], [4.621, 7.228, 5.441], [2.419, 3.055, 9.832], [8.967, 0.831, 7.121], [4.385, 7.055, 12.161], [5.656, 8.183, 10.19], [2.792, 3.44, 11.368], [7.81, 8.662, 6.738], [7.625, 8.585, 8.371], [8.43, 6.845, 10.552], [3.292, 6.4, 11.133], [6.597, 9.227, 9.431], [8.011, 5.58, 8.165], [2.859, 3.557, 5.703], [8.404, 7.239, 6.209], [8.929, 7.78, 14.489], [5.014, 1.647, 7.179], [7.056, 8.207, 12.198], [9.215, 3.75, 12.786], [6.356, 9.006, 6.106], [0.539, 3.223, 7.901], [4.599, 8.04, 7.905], [5.861, 2.772, 11.094], [9.324, 4.439, 10.181], [6.978, 3.938, 11.265], [5.016, 5.669, 5.855], [3.93, 6.607, 8.331], [7.349, 10.256, 10.426], [1.254, 7.402, 9.163], [2.649, 5.041, 11.728], [9.648, 1.973, 6.172], [4.716, 5.544, 7.433], [1.033, 0.459, 10.584], [10.43, 6.488, 8.889], [6.643, 5.344, 5.771], [5.637, 10.237, 8.694], [2.336, 6.854, 8.089], [2.965, 3.714, 7.315], [6.07, 1.26, 8.326], [8.689, 1.943, 10.998], [5.461, 8.299, 11.799], [10.417, 3.417, 6.382], [4.815, 8.59, 6.375], [8.609, 8.101, 11.577], [9.85, 0.458, 8.415], [9.569, 9.18, 10.721], [8.347, 0.066, 12.89], [1.959, 2.729, 12.534], [1.999, 7.286, 10.652], [3.967, 4.629, 5.108], [7.546, 1.38, 7.679], [0.984, 8.976, 8.98], [7.714, 0.764, 11.635], [3.644, 0.997, 6.59], [3.87, 9.921, 6.16], [9.304, 4.615, 6.152], [4.401, 3.189, 11.631], [1.226, 3.705, 5.4], [9.027, 5.855, 9.424], [8.581, 3.556, 11.307], [8.76, 9.914, 6.333], [3.258, 1.998, 5.344], [0.039, 10.095, 9.665], [4.777, 9.63, 12.344], [5.842, 2.269, 9.565], [9.345, 6.232, 15.009], [1.221, 5.341, 15.789], [2.073, 2.758, 8.267], [6.8, 3.876, 14.686], [3.418, 8.461, 21.815], [5.256, 3.177, 18.083], [9.47, 4.234, 16.546], [1.666, 7.347, 22.1], [6.935, 1.965, 17.934], [10.445, 9.621, 18.058], [1.165, 0.664, 15.602], [8.932, 1.712, 15.204], [5.098, 7.151, 19.98], [5.441, 9.91, 19.256], [3.803, 1.734, 17.92], [9.87, 0.192, 16.306], [8.624, 3.58, 14.681], [4.739, 8.923, 16.192], [10.417, -0.566, 23.203], [8.666, 3.531, 23.629], [5.164, 3.531, 23.637], [4.89, 4.612, 19.453], [8.668, 0.726, 23.578], [1.669, 8.785, 23.627], [3.009, 9.428, 18.627], [4.444, 3.854, 16.434], [1.64, 1.389, 19.855], [10.416, 8.461, 21.814], [8.665, 8.783, 23.629], [5.166, 5.974, 23.58], [3.418, 4.681, 23.205], [10.414, 0.684, 21.618], [3.418, -0.57, 23.206], [1.663, 5.975, 23.572], [6.975, 4.556, 18.002], [1.662, 0.727, 23.576], [8.583, 3.204, 18.216], [10.56, 5.901, 19.518], [8.68, 1.892, 19.949], [6.917, -0.568, 23.205], [3.419, 3.211, 21.814], [8.665, 2.096, 22.103], [6.8, 7.438, 18.006], [6.912, 3.212, 21.816], [3.418, 0.684, 21.623], [5.167, 8.782, 23.632], [6.945, 0.617, 19.502], [6.911, 5.935, 21.623], [1.652, 7.107, 20.029], [6.914, 8.463, 21.813], [10.036, 1.735, 17.815], [10.416, 5.934, 21.619], [8.665, 7.347, 22.103], [6.915, 4.68, 23.207], [3.26, 5.853, 19.458], [5.279, 1.884, 20.012], [10.303, 0.566, 19.481], [8.643, 7.072, 19.895], [4.637, 8.428, 18.082], [1.669, 3.533, 23.629], [3.418, 5.934, 21.622], [5.17, 0.725, 23.582], [7.386, 7.896, 14.836], [8.668, 5.972, 23.573], [3.552, 0.585, 19.483], [6.74, 5.998, 19.44], [10.418, 3.209, 21.814], [5.166, 7.344, 22.104], [1.668, 2.096, 22.102], [10.417, 4.681, 23.202], [1.616, 4.736, 18.982], [8.651, 8.48, 18.222], [9.793, 8.953, 15.213], [5.166, 2.094, 22.106], [6.915, 0.686, 21.622], [1.542, 4.281, 13.98], [3.015, 10.244, 11.228], [1.849, 2.962, 16.935], [8.522, 9.796, 19.748], [9.16, 4.482, 19.523], [3.778, 6.646, 17.75], [4.553, 3.268, 14.302], [5.626, 6.188, 15.65], [10.026, 6.661, 17.586], [0.349, 0.662, 13.02], [9.432, 7.751, 12.922], [6.45, -0.206, 14.778], [7.971, 9.971, 17.115], [2.896, -0.505, 15.905]]}, "run_times": ["melt and quench of 2 cells with the learned potential PET-MAD, 64 runs (158 atoms): 1,926 to 5,491 s each on 4 vCPUs (AMD EPYC, Intel Xeon).", "r²SCAN relaxation, 122 runs (158 atoms): 113 to 1,238 s each on 16 vCPUs (AMD EPYC, Intel Xeon).", "HSE06 single point, 3 runs (158 atoms): 436 to 869 s each on 16 vCPUs (AMD EPYC, Intel Xeon)."]}